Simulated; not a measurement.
{"formula": "C12H8B2I2", "space_group": "C2/m", "property": "effective masses", "method": {"name": "r²SCAN+rVV10 without spin–orbit coupling or phonons, as the bare bands' conductivity masses, averaged over each edge's carriers at 300 K", "program": "The DFT code and BoltzTraP2 26.3.1", "known_error": "We have no test on crystals of molecules, whose masses depend strongly on the functional, and whose real carriers often hop as small polarons."}, "notes": ["A carrier's mass is the harmonic mean over directions.", "The distance to the next band is the least at one k-point, among the states within 0.1 eV of the edge.", "Spin–orbit coupling on its heavy atoms can change the masses markedly.", "Coordinates of k are in the reciprocal axes of the conventional cell.", "The remaining notes are on the crystal's structure and ground state.", "With spin–orbit coupling a gap in r²SCAN+rVV10 is usually too narrow, so it needn't be nearer the real one than the gap without."], "caution": "The crystal's structure or ground state is in some doubt; see the notes after the results.", "structure": {"cell": {"a": 10.044, "b": 14.305, "c": 4.149, "beta": 93.05}, "sites": [["C", "8j", 0.0573, 0.2348, 0.4134], ["C", "8j", 0.0601, 0.4049, 0.4152], ["C", "8j", 0.1151, 0.3191, 0.331], ["H", "8j", 0.1017, 0.1692, 0.3435], ["H", "8j", 0.2048, 0.3182, 0.1965], ["B", "4i", 0.3761, 0, 0.6629], ["I", "4i", 0.185, 0, 0.8866]], "relaxed_in": "r²SCAN+rVV10", "starting_structure": "a measured one from the Crystallography Open Database"}, "values": {"electron_mass_mₑ": 1.3, "electron_masses_by_direction_mₑ": {"at 2° from c": 0.6, "along b": 2.1, "at 2° from the normal to the bc plane": 4.3}, "electron_density_of_states_mass_mₑ": 1.5, "effective_density_of_conduction_states_at_300_K_per_cm3": 4.8e+19, "conduction_bottom_at": "Γ", "distance_to_the_next_conduction_band_eV": 2.01, "hole_mass_mₑ": 2.6, "hole_masses_by_direction_mₑ": {"at 9° from the normal to the ab plane": 1.7, "along b": 3.1, "at 9° from a": 4.5}, "hole_density_of_states_mass_mₑ": 2.6, "effective_density_of_valence_states_at_300_K_per_cm3": 1e+20, "valence_top_at": "zone-boundary point k = (0, 1, 0)", "distance_to_the_next_valence_band_eV": 0.05}, "ground_state": {"method": "r²SCAN+rVV10", "program": "dft", "energy_above_hull_meV_per_atom": 131, "magnetic_order": "none"}, "notes_on_the_results": {"notes": ["The remaining notes are on the crystal's structure and ground state.", "Its volume ends 6% smaller than in the measured structure from which it began. The calculation leaves out thermal and zero-point expansion.", "In our tests on crystals of molecules, so narrow a gap in r²SCAN+rVV10 was typically 25 to 40% narrower than HSE06's, which may itself be too narrow."]}, "run_times": {"this_property": ["r²SCAN+rVV10 single point with band energies, 5 runs (24 atoms, 45 k-points): from 7 s (bands at 53 k-points) to 19 s (bands at 320 k-points) on 16 vCPUs (AMD EPYC), summing to 63 s.", "BoltzTraP2, band interpolation and Boltzmann transport (24 atoms, 6 bands, 547 irreducible k-points): 8 s on 4 vCPUs (AMD EPYC).", "Together these used 17 vCPU-minutes."]}}